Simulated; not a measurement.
{"formula": "Ti4Ru3Zn", "space_group": "Pmmm", "property": "orbital make-up of the electronic states", "method": {"name": "r²SCAN, with Löwdin's projections of the states", "program": "our DFT code", "known_error": "In our tests on 61 crystals, our DFT code and VASP agreed within 0.05 eV on a centre and 1 point on a share nine times in ten, but another choice of orbitals often changes a share by 10 to 60% of itself, and typically moves a centre by 0.1 eV, or by 0.3 for an early metal's d and 0.7 for a metal's p."}, "notes": ["Our DFT code projects the states on free atoms' orbitals, made orthogonal by Löwdin's method, and our own script averages over energy, so counts and shares are approximate.", "A shell's centre is the mean energy of the middle 80% of its filled states, over all its element's atoms, and its marks are the means around their 10% and 90% points. Its count includes its share of the bonds, so a formally empty shell has one too.", "In our tests against measurement (in arXiv:1505.05245 and arXiv:2007.11150), r²SCAN put the d states of Zn and Cd 1.6 to 3.2 eV too high.", "Energies are from the Fermi level, and states are counted down to −12 eV, or −17 for Ti 3d and Zn 3d. A shell may have gaps between its marks, so its centre is a mean and needn't be a level. Weight in a distant band can pull a mark far out, and the centre too.", "Densities of states are of both spins, and are converged to about 5%, except beside narrow peaks and in dips. Those at the Fermi level are averaged over about 0.1 eV, so beside a steep edge they take in its tail.", "The rest of the states lies in shells that aren't named, such as most elements' outer s, or in no orbital, as between the atoms. Most metals' empty p shells aren't projected on, so their neighbours' counts and shares take in part of that weight."], "structure": {"cell": {"a": 3.082, "b": 4.349, "c": 8.712}, "sites": [["Ti", "1a", 0, 0, 0], ["Ti", "1c", 0, 0, 0.5], ["Ti", "2r", 0, 0.5, 0.2459], ["Ru", "1f", 0.5, 0.5, 0], ["Ru", "2s", 0.5, 0, 0.2507], ["Zn", "1h", 0.5, 0.5, 0.5]], "relaxed_in": "r²SCAN", "starting_structure": "a calculated one from the Alexandria database"}, "values": {"filled_shells": {"Ti 3d": {"electrons_per_atom": 2.9, "centre_eV": -2.37, "lower_mark_eV": -4.4, "upper_mark_eV": -0.5}, "Ru 4d": {"electrons_per_atom": 7.4, "centre_eV": -2.98, "lower_mark_eV": -4.4, "upper_mark_eV": -1.6}, "Zn 3d": {"electrons_per_atom": 9.9, "centre_eV": -7.46, "lower_mark_eV": -7.6, "upper_mark_eV": -7.3}}, "states_at_the_fermi_level_per_eV_per_atom": 0.31, "mean_states_per_eV_per_atom_in_ranges_from_the_fermi_level": {"−1.5 to 0 eV": 0.54, "−0.3 to 0 eV": 0.33, "0 to 0.3 eV": 0.31, "0 to 1.5 eV": 1.22}, "shares_at_the_fermi_level_percent": {"Ti 3d": 59, "Ru 4d": 16, "the rest": 25}, "states_at_the_fermi_level_per_eV_per_atom_of_its_element": {"Ti 3d": 0.37, "Ru 4d": 0.13, "Zn 3d": 0.012}}, "ground_state": {"method": "r²SCAN", "program": "our DFT code", "energy_above_hull_meV_per_atom": 31, "magnetic_order": "none"}, "notes_on_the_results": {"notes": ["Within 1.5 eV of the Fermi level the density of states, per eV and atom and averaged over about 0.1 eV, is highest (2.38) at +1.10 eV. Within 1.5 eV of the Fermi level it is lowest (0.31) at +0.30 eV."]}, "run_times": {"this_property": ["Our DFT code, r²SCAN single point with density of states (8 atoms, 384 k-points, 2,520-point k-mesh for the density of states): 26 s on 16 vCPUs (Intel Xeon)."]}}